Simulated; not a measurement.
{"formula": "Sn2VF6", "space_group": "P-3m1", "property": "magnetic ordering temperature, exchange couplings and magnons", "method": {"name": "r²SCAN+U (U = 1 eV on V) fit to collinear orders' energies, with a classical Monte Carlo", "program": "The DFT code and UppASD 6.0.2", "known_error": "On oxides and fluorides with a U it was mostly too low, and came within a quarter of the measured ordering temperature for 7 of 9 in our first test but only 1 of 11 in a second, where it gave 0.1 to 2 times the measured one, and it was far too high for a ferromagnetic iodide."}, "notes": ["The couplings are from the energies of collinear orders, with the relaxed crystal held. 14 runs were made, in cells of up to 36 atoms. The k-meshes have 18 to 36 points.", "The magnons are from linear spin-wave theory without anisotropy.", "The Curie–Weiss temperature is much rougher than an ordering temperature, and can have the wrong sign where couplings compete.", "A coupling's neighbours are the number of such pairs that an atom of its first site has, on average.", "With the same couplings, quantum spins S would have mean-field and Curie–Weiss temperatures (S + 1)/S times as large as these classical ones.", "With a U the couplings and magnons may still be too strong. Classical spins order too low, which can hide that in the temperature.", "The values leave out spin–orbit coupling.", "The remaining notes are on the crystal's structure and ground state.", "In our tests on five chlorides and bromides, the gap in r²SCAN with a U was up to 1.5 eV too narrow. We have tested no fluoride, whose gap may be several eV too narrow.", "r²SCAN+U can choose the wrong magnetic order, or give one to a crystal that really has none."], "caution": "The crystal's structure or ground state is in some doubt; see the notes after the results.", "values": {"neel_temperature_K": 3.8, "mean_field_temperature_K": 5.2, "curie_weiss_temperature_K": 0.3, "model_keeps_the_order": true, "magnon_bandwidth_meV": 1.1, "fastest_magnon_speed_km_per_s": 0.29, "mean_spins_with_what_they_induce_μB": {"V": 3.0}, "chief_couplings": [{"pair": "V–V", "distance_Å": 4.51, "neighbours": 2, "spins": "opposed", "J_meV": -0.33}, {"pair": "V–V", "distance_Å": 5.99, "neighbours": 6, "spins": "parallel", "J_meV": 0.12}, {"pair": "V–V", "distance_Å": 7.5, "neighbours": 12, "spins": "opposed", "J_meV": 0.0}]}, "structure": {"cell": {"a": 5.994, "c": 4.508}, "sites": [["Sn", "2d", "1/3", "2/3", 0.473], ["V", "1a", 0, 0, 0], ["F", "6i", 0.1735, 0.8265, 0.7575]], "relaxed_in": "r²SCAN+U (U = 1 eV on V)", "starting_structure": "a calculated one from the Alexandria database"}, "ground_state": {"method": "r²SCAN+U", "program": "dft", "energy_above_hull_meV_per_atom": 103, "magnetic_order": "antiferromagnetic"}, "notes_on_the_results": {"notes": ["They are fitted to E = −Σ J e·e over pairs of unit vectors, so a positive J favours parallel spins. There are 4 couplings, out to 9.0 Å, which take in those of longer bonds. Of the couplings, 1 is too small to tell from none, and taken as none. The fit misses the energies by 0.00 meV per spin, where those energies span 1.1 meV per spin.", "All of one atom's couplings add up to: V +1.35 meV. In such a sum each counts as positive where it favours this order. In the model, parallel spins lie 0.64 meV per spin above this order, with the structure held.", "In the model this order is stable against every small turn, so no spiral, canting or other order lies lower.", "The remaining notes are on the crystal's structure and ground state.", "The crystal's relaxation moved far from the starting structure.", "The crystal's relaxation began in space group P-3 with 9 atoms in the primitive cell, and ended within 0.03 Å of the higher symmetry of space group P-3m1."]}, "run_times": {"this_property": ["r²SCAN+U single point, 2 runs (18 atoms, 36 k-points, spin-polarised): 18 to 19 s each on 4 vCPUs (Intel Xeon).", "r²SCAN+U single point, 12 runs (spin-polarised): from 10 s (18 atoms, 36 k-points) to 32 s (36 atoms, 24 k-points) on 16 vCPUs (Intel Xeon), summing to 3.8 min.", "UppASD, classical Heisenberg Monte Carlo temperature scan with the model's ground state and spin waves (2 spins and 20 couplings per cell, supercells of some thousands of spins): 14 s on 16 vCPUs (Intel Xeon).", "Together these used 66 vCPU-minutes."]}}